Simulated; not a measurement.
{"formula": "Ga8SbAs7", "space_group": "F-43m", "property": "electronic permittivity and Born charges", "method": {"name": "HSE06 perturbation theory, with the ions held, on the structure from r²SCAN", "program": "dft", "known_error": "In our tests of HSE06 on 19 crystals without moments, the electronic permittivity was typically 2% from the measured one, and at worst 35% too low."}, "notes": ["The structure's stability wasn't tested in HSE06.", "The values leave out spin–orbit coupling.", "The remaining notes are on the crystal's structure and ground state.", "With spin–orbit coupling a gap in r²SCAN is usually too narrow, so it needn't be nearer the real one than the gap without."], "caution": "Some of these results are doubtful; see the notes after them.", "structure": {"cell": {"a": 11.455}, "sites": [["Ga", "16e", 0.1295, 0.1295, 0.1295], ["Ga", "16e", 0.6247, 0.6247, 0.6247], ["Sb", "4a", 0, 0, 0], ["As", "4b", 0.5, 0.5, 0.5], ["As", "24g", 0.0001, 0.25, 0.25]], "relaxed_in": "r²SCAN", "starting_structure": "an ordered model of a disordered alloy, made by putting other elements into a structure from the Materials Project or the Crystallography Open Database and relaxing it with the learned potential PET-OMat"}, "values": {"electronic_permittivity": null, "refractive_index": null, "principal_refractive_indices": null, "birefringence": null, "reflectance_below_the_gap": null, "electronic_polarisability_Å3_per_formula_unit": null, "electronic_permittivity_tensor": null, "born_charges_e": null}, "ground_state": {"method": "r²SCAN", "program": "dft", "energy_above_hull_meV_per_atom": 18, "magnetic_order": "none"}, "notes_on_the_results": {"notes": ["The numbers that follow are only as calculated, and are too unsure to count as results. The response to a field didn't converge with the k-points of our usual mesh, and no finer one was run. The DFT code puts the error of ε∞ at 2.2.", "Electronic permittivity ε∞, with the ions held: 11.41. Well below the gap and above the vibrations, the mean gives a refractive index of 3.378.", "Born charges in e, as means over directions: Ga1 +2.01, Ga2 +2.25, Sb −1.67, As1 −2.23, As2 −2.19.", "Where the gap without exact exchange is narrow or closed, as it is here, HSE06's electronic permittivity can be far off.", "The remaining notes are on the crystal's structure and ground state.", "Without spin–orbit coupling, a narrow gap in r²SCAN of a compound of Sb, Te, Hg or Tl can be too wide as well as too narrow."]}, "run_times": {"this_property": ["HSE06 single point (16 atoms, 3×3×3 k-mesh): 31 s on 16 vCPUs (AMD EPYC).", "HSE06 DFPT permittivity and Born charges with their ground state (16 atoms, 3×3×3 k-mesh, 6×6×6 k-mesh for the field's response in a reduced basis, 2×2×2 k-mesh for the exact exchange in that response): 8.1 min on 32 vCPUs (AMD EPYC).", "Together these used 4.5 vCPU-hours."]}}